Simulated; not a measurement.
{"formula": "RbLiHfS3", "space_group": "Cmcm", "property": "point defect", "of": {"defect": "Li vacancy"}, "method": {"name": "r²SCAN supercell at one k-point, searched from several starting structures in PBEsol, corrected for its size, and set against HSE06's band edges", "program": "VASP 6.6.1, with our DFT code for the band edges and the permittivity, and pydefect 0.10.1 for the correction"}, "notes": ["Charges from +1 to −1 were calculated, in a supercell of 60 atoms whose images lie 10.0 Å apart. There, at one mean-value k-point, away from Γ, VASP relaxed eight defect structures with PBEsol, and then, with r²SCAN, the best at each charge that the defect held. A relaxation stops, often at its first step in the second functional, once it is predicted to gain under 4 meV more in the first or 8 meV in the second, and that gain is counted. One that runs out of steps may have up to 50 meV left. The size correction (after Kumagai and Oba) uses a static permittivity of 7 to 42 by axis.", "The remaining notes are on the crystal's structure and ground state.", "The gap in r²SCAN is typically 20 to 30% too narrow, by our tests."], "caution": "Some of these results are doubtful; see the notes after them.", "structure": {"cell": {"a": 3.789, "b": 14.504, "c": 9.967}, "sites": [["Rb", "4c", 0, 0.2624, 0.25], ["Li", "4c", 0, 0.5432, 0.25], ["Hf", "4a", 0, 0, 0], ["S", "4c", 0, 0.9517, 0.25], ["S", "8f", 0, 0.3837, 0.5433]], "relaxed_in": "r²SCAN", "starting_structure": "a calculated one, made by putting other elements into a structure from the Materials Project or the Crystallography Open Database and relaxing it with the learned potential PET-OMat"}, "values": {"host_band_gap_eV": 2.51, "stable_charges": [1, -1], "further_charges_may_be_stable": true, "transition_levels": [{"charges": "+1/-1", "above_valence_band_eV": 0.64, "below_conduction_band_eV": 1.87}], "formation_energy_with_fermi_level_at_valence_band_top_eV": {"+1": 0.17, "-1": 1.45}, "formation_energy_with_fermi_level_in_mid_gap_eV": 0.19, "growth_for_these_energies": {"favours_the_defect": "most", "chemical_potentials_from_elements_at_0_K_eV": {"Li": -2.43}, "in_equilibrium_with": ["the phases into which the crystal would decompose, in its place", "solid Li₂HfS₃ from Alexandria", "solid Rb₂HfS₃ from Alexandria", "solid HfS₂ from the Materials Project", "solid Rb₂HfS₄ from the Materials Project"]}, "opposite_growth": {"chemical_potentials_from_elements_at_0_K_eV": {"Li": -1.04}, "in_equilibrium_with": ["the phases into which the crystal would decompose, in its place", "solid Li₂HfS₃ from Alexandria", "solid Rb₂HfS₃ from Alexandria", "solid Li₂S from the Materials Project", "solid RbHf₂S₄ (structure by analogy)"], "adds_to_formation_energy_eV": 1.39}}, "ground_state": {"method": "r²SCAN", "program": "our DFT code", "energy_above_hull_meV_per_atom": 6, "magnetic_order": "none"}, "notes_on_the_results": {"notes": ["Aligned by the mean electrostatic potential, HSE06's valence-band top lies 0.34 eV below r²SCAN's, and its conduction-band bottom 0.21 eV above r²SCAN's, whose gap is 1.96 eV with the supercell's settings. These values leave out spin–orbit coupling, which narrows the ground state's gap by 0.02 eV. Unless it is said below, a deep level stays put while those edges move, so its depth changes by that edge's shift.", "The level (+1/−1) takes more than one electron at once, but there the charge 0 lies 0.06 eV higher with its hole self-trapped (and its self-interaction taken out), so near that a negative U isn't shown.", "At a charge of −1, its 4 nearest S (at first 2.32 Å away) move by under 0.05 Å on average. At a charge of +1, its 4 nearest S (at first 2.32 Å away) move by up to 0.1 Å outwards and 0.8 Å inwards, and two S have formed a bond of 2.10 Å.", "These energies put the crystal 6 meV per atom above its competing phases of other formulas, which is within the functional's error, so it is taken as level with them, which narrows the chemical potentials' range or fixes them.", "The following capture's numbers are only for information, and aren't settled, since one of its two states is never stable. At a charge of 0 the defect can capture an electron from the conduction-band bottom, which frees 1.93 eV. The atoms then move, by 3.6 amu^½ Å in mass-weighted distance, and give 0.65 eV to phonons, so the emission peaks at 1.28 eV. Of that relaxation, 0.25 eV is the correction for the cell's size, mostly for the ions' polarisation beyond it. The motion and its forces are only those within the cell. By the forces that set off that motion, the phonons' mean energy is 25 meV, and so the Huang–Rhys factor is 25. That makes the band 0.30 eV wide at half its height in the cold, and 0.45 eV at 300 K. The two states' parabolas cross 0.63 eV up, which is the classical barrier to capture without light. Any error in HSE06's gap passes into these energies. This capture is at the level (0/−1), 0.58 eV above the valence-band top and 1.93 eV below the conduction-band bottom. That isn't among the levels above, since the state at a charge of 0 misses being stable by 0.06 eV where it comes nearest. In that state the hole traps itself. It is shared by two S, which close from 3.67 to 3.31 Å and hold 41% and 29% of its orbital.", "With the Fermi level at the valence-band top, Hf on Li's site and a distant vacancy of Hf together cost 0.5 eV less, so there this vacancy may turn into such a pair.", "With the Fermi level at the valence-band top, the formation energy is 0.87 eV at a charge of 0. By these runs that charge is never stable.", "With the Fermi level less than 1.06 eV below the conduction-band bottom its energy is below zero, so it would form until it had pushed the Fermi level back.", "HSE06 often makes so wide a gap too narrow, by a few tenths of an eV or, in the widest, by over 2 eV, so levels may lie further from one edge or both than is given, and one just inside the true gap may be missed. The edges' error also passes into the formation energies of charged states, and of those with a shallow or localised carrier.", "Another form of this crystal is 2 meV per atom lower, so this one may be unstable to a distortion that this supercell can't hold."], "on_the_method": {"known_error": "This sort of defect wasn't checked systematically, but donors' levels deeper than 0.1 eV were 0.4 eV from measured ones on average, and anion vacancies' 0.6 eV; formation energies were 0.5 eV off for Schottky and Frenkel pairs, nearly all in halides, and a like calculation of neutral oxygen vacancies was 0.8 eV off."}}, "run_times": {"this_property": ["Our DFT code, r²SCAN single point (12 atoms, 48 k-points): 9 s on 4 vCPUs (AMD EPYC).", "Our DFT code, HSE06 single point with band energies (12 atoms, 48 k-points, bands at 3 k-points): 77 s on 16 vCPUs (AMD EPYC).", "Our DFT code, r²SCAN single point with band energies (12 atoms, 80 k-points, bands at 4 k-points): 11 s on 4 vCPUs (AMD EPYC).", "Our DFT code, r²SCAN DFPT Γ-point phonons, permittivity and Born charges with their ground state (12 atoms, 81 k-points, 375-point k-mesh for the density and further k-points of its own for the field's response): 87 s on 16 vCPUs (AMD EPYC).", "pydefect, finite-size charge corrections, 14 runs: 2 to 3 s each on 4 vCPUs (Intel Xeon), summing to 31 s.", "Its runs, timed or not, include those on the perfect crystal, and any on an element, but not those behind its hull of competing phases."]}}